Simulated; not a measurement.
{"formula": "K3Sr2SbO6", "space_group": "C2/m", "property": "Mössbauer parameters", "of": {"nucleus": "121Sb"}, "method": {"name": "r²SCAN", "program": "dft", "known_error": "In our tests its isomer shifts missed 16 measured ones by 0.5 mm/s on average, and its quadrupole couplings missed 83 measured ones of various elements, three of them Sb's, by 10% in the median."}, "notes": ["The parameters are for atoms at rest. Velocities are for the γ ray of 37.13 keV. The coupling is eQVzz, for the ground level's tabulated quadrupole moment Q of −543 mb (Stone, IAEA, INDC(NDS)-0833, 2021).", "The isomer shift is against InSb, from the density at the nucleus by a straight line that is fitted to the measured shifts of 16 sites. In our tests that line put InSb itself at +0.47 mm/s, and not at zero. How well it ranks similar crystals hasn't been tested.", "Spin–orbit coupling is left out, which can move the gradients at and beside Sb. In our tests it moved some heavy elements' by next to nothing, and Bi's in Bi₂Se₃ by over half.", "The remaining notes are on the crystal's structure and ground state.", "The gap in r²SCAN is typically 20 to 30% too narrow, by our tests."], "values": {"sites": {"Sb": {"isomer_shift_mm_per_s": 7.33, "quadrupole_coupling_mm_per_s": -0.48, "Vzz_1e21_V_per_m2": 1.1, "asymmetry": 0.53, "Vzz_axis": "at 65° to its shortest bond (to O)"}}}, "structure": {"cell": {"a": 6.126, "b": 10.603, "c": 6.474, "beta": 108.59}, "sites": [["K", "2a", 0, 0, 0], ["K", "4g", 0, 0.3359, 0], ["Sr", "4h", 0, 0.1669, 0.5], ["Sb", "2d", 0, 0.5, 0.5], ["O", "4i", 0.287, 0, 0.6869], ["O", "8j", 0.2011, 0.362, 0.6889]], "relaxed_in": "r²SCAN", "starting_structure": "a calculated one from the Alexandria database"}, "ground_state": {"method": "r²SCAN", "program": "dft", "energy_above_hull_meV_per_atom": 0, "magnetic_order": "none"}, "notes_on_the_results": {"notes": ["By Löwdin's projections, Sb's valence shell holds 1.00 s and 1.82 p electrons, of which the p orbital along the axis of Vzz holds 0.62 electrons, and the two across it 0.60 each on average. These counts move charge from anions to cations, so they compare only between sites with like neighbours, and to about 0.03 electron. In our tests an imbalance of under 0.2 electron followed the gradient poorly. In a few test crystals an s electron was worth about −19 mm/s of shift, and a p electron +1."]}, "run_times": {"this_property": ["r²SCAN single point with electric field gradients (12 atoms, 192 k-points): 30 s on 4 vCPUs (Intel Xeon).", "r²SCAN single point (12 atoms, 192 k-points): 45 s on 4 vCPUs (Intel Xeon).", "Together these used 5.0 vCPU-minutes."]}}